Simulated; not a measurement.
{"formula": "Na2TlInSe4", "space_group": "I-4", "property": "spin–orbit splittings at the band edges", "method": {"name": "r²SCAN with spin–orbit coupling", "program": "dft", "known_error": "In our tests on 11 semiconductors with no atom heavier than tellurium, r²SCAN's split-off energies were typically 5% under the measured ones (in Carrier and Wei, arXiv:cond-mat/0403409), while its gaps are usually too narrow, and its spin splittings have had only one test against measurement (Sakano et al., arXiv:1205.3005)."}, "notes": ["The bands, and so the gap, were made self-consistent with spin–orbit coupling, with no atom moved.", "The remaining notes are on the crystal's structure and ground state.", "The gap in r²SCAN+rVV10 is typically 20 to 30% too narrow, by our tests."], "caution": "Some of these results are doubtful; see the notes after them.", "structure": {"cell": {"a": 6.863, "c": 10.214}, "sites": [["Na", "2a", 0, 0, 0], ["Na", "2c", 0, 0.5, 0.25], ["Tl", "2b", 0, 0, 0.5], ["In", "2d", 0, 0.5, 0.75], ["Se", "8g", 0.2204, 0.2547, 0.6281]], "relaxed_in": "r²SCAN+rVV10", "starting_structure": "a calculated one from the Alexandria database"}, "values": {"r²SCAN_gap_without_the_coupling_eV": 1.41, "r²SCAN_gap_with_the_coupling_eV": 1.37, "valence_top_at": "Γ", "conduction_bottom_at": "Γ", "valence_spin_splitting_meV": 8, "valence_spin_splitting_coefficient_α_eV_Å": 0.15, "conduction_spin_splitting_meV": 0, "conduction_spin_splitting_coefficient_α_eV_Å": "under 0.05"}, "ground_state": {"method": "r²SCAN+rVV10", "program": "dft", "energy_above_hull_meV_per_atom": 37, "magnetic_order": "none"}, "notes_on_the_results": {"notes": ["Without the coupling, the valence edge at Γ has three levels within 438 meV. With it, the second pair of levels there lies 361 meV lower than the first, and the third 657 meV lower. The closest fit to one threefold level has a split-off energy of 368 meV. That doesn't count as a value, since levels so far apart may be unrelated, and fit by chance.", "Without the coupling, the conduction edge isn't a threefold level that lies clear of the other bands, so it gets no split-off energy.", "Spins at the valence edge: the band's two branches lie 8.0 meV apart. The edge lies 0.027 Å⁻¹ from Γ, where time reversal makes them meet, and under 1 meV higher than the band there. Near Γ they part by 2αk, with a linear coefficient α of 0.15 eV Å across [0 0 1] and next to nothing along it. The spins turn the opposite way to k as k goes round the point, in Dresselhaus's pattern. Their component along any one axis makes up at most 50% of their squared length, with each direction of k weighted by its splitting squared. Rashba's pattern makes up 0% of the spins' squared length, with the same weights.", "Spins at the conduction edge: the band's two branches lie within 1 meV of each other. Near Γ they have no splitting that is linear in k, or one with a coefficient under 0.05 eV Å. The fit gives about 0.019, which is too small to be resolved here."]}, "run_times": {"this_property": ["r²SCAN single point, 2 runs (8 atoms): 7 s (4×4×4 k-mesh) and 11 s (200 k-points) on 4 vCPUs (AMD EPYC).", "r²SCAN single point with band energies, 2 runs (8 atoms, 4×4×4 k-mesh): 15 s (bands at 3 k-points) and 24 s (bands at 41 k-points) on 4 vCPUs (Intel Xeon).", "r²SCAN+SOC single point with band energies (8 atoms, 4×4×4 k-mesh, with a search for the band edges over many further k-points): 31 s on 16 vCPUs (Intel Xeon).", "Together these used 12 vCPU-minutes."]}}